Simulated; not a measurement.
{"formula": "Sr4Sn3VO12", "space_group": "Fmmm", "property": "band gap", "method": {"name": "HSE06, without phonons or spin–orbit coupling, but for the values that name the coupling", "program": "dft", "known_error": "In our tests on seven magnetic oxides of Ti or V, HSE06's gap was 0.9 to 2.2 eV wider than the measured one."}, "notes": ["Whether the gap is direct is left open, since the calculated cell is nearly 4 copies of a smaller one, whose bands it folds together.", "Excitations within a partly filled d shell can absorb light far below this gap.", "That is with the moments along c, and is only an estimate, since a magnet's band edges may be other states in the two methods.", "The remaining notes are on the crystal's structure and ground state.", "r²SCAN+U can choose the wrong magnetic order, or give one to a crystal that really has none.", "A U can give moments to a compound with one d electron that really has none, as it does the metal SrVO₃, and VO₂, whose ions really pair.", "With a U, an order of the d orbitals can distort a crystal far more than it really does."], "caution": "The crystal's structure or ground state is in some doubt; see the notes after the results.", "values": {"band_gap_eV": 2.75, "gap_type": null, "least_direct_gap_eV": null, "band_gap_with_spin_orbit_eV": 2.75, "sizes_of_the_largest_moments_within_atomic_spheres_μB": {"V": 0.81}}, "structure": {"cell": {"a": 8.051, "b": 11.305, "c": 11.353}, "sites": [["Sr", "8d", 0.25, 0, 0.25], ["Sr", "8e", 0.25, 0.25, 0], ["Sn", "4a", 0, 0, 0], ["Sn", "8c", 0, 0.25, 0.25], ["V", "4b", 0, 0, 0.5], ["O", "8f", 0.25, 0.25, 0.25], ["O", "8g", 0.2548, 0, 0], ["O", "16m", 0, 0.1199, 0.3782], ["O", "16m", 0, 0.1257, 0.125]], "relaxed_in": "r²SCAN+U (U = 1 eV on V)", "starting_structure": "a calculated one from the Alexandria database"}, "ground_state": {"method": "r²SCAN+U", "program": "dft", "energy_above_hull_meV_per_atom": 54, "band_gap_eV": 1.11, "band_gap_with_spin_orbit_eV": 1.11, "magnetic_order": "ferromagnetic", "kind_of_order_is_decided_in_this_method": false}, "notes_on_the_results": {"notes": ["Spin–orbit coupling doesn't change the gap in r²SCAN+U on this structure, and so is taken not to change HSE06's.", "The remaining notes are on the crystal's structure and ground state.", "The crystal's structure is within 0.1 Å of space group Im-3m.", "The crystal's relaxation began in space group Im-3m with 20 atoms in the primitive cell, and didn't keep that symmetry.", "The magnetic order is undecided, since the lowest states are too close to rank with confidence.", "The gap depends on the order: in r²SCAN+U and on the same k-points, another state, with opposed spins and no net moment, has a gap that is 0.15 eV wider."]}, "run_times": {"this_property": ["HSE06 single point with band energies (20 atoms, 3×3×3 k-mesh, bands at 4 k-points, spin-polarised): 40 s on 16 vCPUs (Intel Xeon)."]}}